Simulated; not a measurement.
{"formula": "Ba6O5F", "space_group": "C2/m", "property": "surface energy and work function", "of": {"face": "(1 3 1)", "termination": "Ba6O5F, with Ba6O5F at 2.77 Å beneath it as cut"}, "method": {"name": "r²SCAN on a slab", "program": "dft", "known_error": "In our r²SCAN tests, work functions were 0.2 eV too low on average and up to 0.7 (37 faces of 16 crystals), and five elements' mean surface energies within 21% of measurement; compounds' are untested."}, "notes": ["The surface stress is rough: in our test on one face of a metal, it went from 0.8 to 1.9 N/m with the mesh and the thickness.", "The cut breaks 10.9 Ba–O (2.67 to 2.79 Å) and 2.2 Ba–F (2.84 Å) bonds per nm², for the two new faces together.", "The slab is bare and stoichiometric. A learned potential (PET-OMat) chose its cut and starting positions, from which r²SCAN relaxed it. A reconstruction may have been missed, and no other thickness was tried."], "caution": "Some of these results are doubtful; see the notes after them.", "values": {"surface_energy_J_per_m2": 0.35, "work_function_eV": null, "tensile_surface_stress_averaged_over_directions_N_per_m": 1.5, "outer_atoms_move_out_from_slab_middle_A": {"Ba": {"least": 0.02, "greatest": 0.17}, "O": -0.23, "F": -0.16}}, "structure": {"cell": {"a": 6.778, "b": 11.761, "c": 6.774, "beta": 109.51}, "sites": [["Ba", "4i", 0.2412, 0, 0.7593], ["Ba", "8j", 0.2433, 0.1723, 0.2468], ["O", "2a", 0, 0, 0], ["O", "4g", 0, 0.3309, 0], ["O", "4h", 0, 0.1661, 0.5], ["F", "2d", 0, 0.5, 0.5]], "relaxed_in": "r²SCAN", "starting_structure": "a calculated one from the Alexandria database", "slab": {"atoms": 48, "thickness_A": 11.1, "surface_cell": {"a": 8.75, "b": 11.07, "gamma": 108.4}}}, "ground_state": {"method": "r²SCAN", "program": "dft", "energy_above_hull_meV_per_atom": 24, "magnetic_order": "none"}, "notes_on_the_results": {"notes": ["Those differ slightly, which adds to the error of any difference between the runs, and can by itself fail a check.", "The slab holds its electrons so weakly that some spill across the vacuum. So its levels are unreliable, and aren't given as values.", "The atoms of so soft a crystal can stay where the learned potential left them, with forces under the limit, so the outer atoms' moves are unsure.", "The remaining notes are on the crystal's structure and ground state.", "The ground state's Fermi level lies about 0.7 eV above a gap of about 2.4 eV, with 1 electron between them for every 12 atoms."]}, "run_times": {"this_property": ["The learned potential PET-OMat, first guess at the structure, which DFT may not use (12 atoms): 9 s on 4 vCPUs (Intel Xeon).", "The learned potential PET-OMat, screening and relaxations of candidate slabs, 3 runs (at most 112 atoms): from 39 s (1 face) to 6.5 min (17 faces) on 16 vCPUs (AMD EPYC), summing to 8.5 min.", "r²SCAN relaxation in a fixed cell, 2 runs (48 atoms, 20 k-points, cell with vacuum, 5 steps): 70 to 90 s each on 16 vCPUs.", "r²SCAN single point, 4 runs (48 atoms, cell with vacuum): from 96 s (35 k-points) to 4.3 min (40 k-points) on 16 vCPUs (AMD EPYC), summing to 11 min.", "r²SCAN single point, 3 runs: from 41 s (12 atoms, 840 k-points) to 87 s (24 atoms, 440 k-points) on 16 vCPUs, summing to 3.0 min.", "r²SCAN relaxation in a fixed cell, 2 runs (48 atoms, 24 k-points, cell with vacuum): 12 min (5 steps) and 31 min (12 steps) on 16 vCPUs.", "Together these used 18 vCPU-hours.", "These runs were for 4 cuts of its faces together."]}}